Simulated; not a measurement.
{"formula": "Hg2BeTe3", "space_group": "Cmc2_1", "property": "doping limits", "method": {"name": "r²SCAN+rVV10 supercells of the charged native defects, at one k-point, corrected for their size, and set against HSE06's band edges", "program": "VASP 6.6.1, with our DFT code for the band edges and the permittivity, and pydefect 0.10.1 for the correction", "known_error": "Where two crystals' limits differed by 0.75 eV or more, the one with the lower value had reached the higher measured carrier density in 26 of 26 p-type pairs, mostly against three oxides, and 36 of 47 n-type ones, and in wide gaps the limits can be too hopeful by 0.7 eV or more."}, "notes": ["The limits are from vacancies of Hg, Be and Te; interstitial Hg, Be and Te; the antisites Te on Hg, Te on Be, Hg on Te and Be on Te. Net charges are in brackets, with any spin. With its electrons paired, each is taken at its usual charges, or, if it has none, at growing charges of both signs, up to one that is too great for it, and beyond 4 only as far as its ions' full charges lead. Unpaired electrons are tried where one of those states has a level for them. A listed state needn't be the defect's stable one anywhere in the gap, and at a high charge may include carriers that the host traps beside it. The supercell has 48 atoms, and its images lie 10.5 Å apart. There, at one mean-value k-point, away from Γ, VASP relaxed 63 defect structures with PBEsol, and then, with r²SCAN+rVV10, each defect's best at each charge that it held. A relaxation stops, often at its first step in the second functional, once it is predicted to gain under 4 meV more in the first or 8 meV in the second, and that gain is counted. One that runs out of steps may have up to 50 meV left. The size correction (after Kumagai and Oba) uses a static permittivity of 15.8 to 15.9 by axis.", "A limit is the Fermi level at which the first of these native defects costs nothing, and says nothing of whether a dopant dissolves or is shallow.", "The remaining notes are on the crystal's structure and ground state.", "Without spin–orbit coupling, a narrow gap in r²SCAN+rVV10 of a compound of Sb, Te, Hg or Tl can be too wide as well as too narrow.", "With spin–orbit coupling a gap in r²SCAN+rVV10 is usually too narrow, so it needn't be nearer the real one than the gap without."], "caution": "Some of these results are doubtful; see the notes after them.", "values": {"host_band_gap_eV": 1.22, "p_type_limit_above_valence_band_eV": -0.56, "n_type_limit_below_conduction_band_eV": 0.34, "growth_for_these_limits": "the best for each doping"}, "structure": {"cell": {"a": 13.102, "b": 7.596, "c": 7.195}, "sites": [["Hg", "8b", 0.1584, 0.1696, 0], ["Be", "4a", 0, 0.3459, 0.494], ["Te", "4a", 0, 0.3686, 0.8377], ["Te", "8b", 0.1506, 0.1866, 0.391]], "relaxed_in": "r²SCAN+rVV10", "starting_structure": "a calculated one from the Open Quantum Materials Database"}, "ground_state": {"method": "r²SCAN+rVV10", "program": "our DFT code", "energy_above_hull_meV_per_atom": 13, "magnetic_order": "none"}, "notes_on_the_results": {"notes": ["Aligned by the mean electrostatic potential, HSE06's valence-band top lies 0.22 eV below r²SCAN+rVV10's, and its conduction-band bottom 0.19 eV above r²SCAN+rVV10's, whose gap is 0.81 eV with the supercell's settings. These values leave out spin–orbit coupling, which narrows the ground state's gap by 0.25 eV. The chemical potentials are bounded by the crystal's competing phases, calculated in our DFT code with r²SCAN+rVV10 at 0 K. Any lower form of its own formula is ignored. These energies put the crystal 13 meV per atom above its competing phases of other formulas, which is within the functional's error, so it is taken as level with them, which narrows the chemical potentials' range or fixes them.", "p-type limit: −0.56 eV, counted from the valence-band top into the gap, and so inside the band. Only with the Fermi level there would Te on Hg (2+) and Hg on Te (2+) cost nothing. This is with chemical potentials, counted from the elements at 0 K, of −0.31 eV for Hg, −0.91 eV for Be and −0.01 eV for Te, in equilibrium with solid BeTe from the Materials Project and solid HgTe from the Materials Project.", "In that growth, with the Fermi level at the valence-band top, the formation energies, in the order in which the donors would pin it, are 1.12 eV for Te on Hg (2+), 1.12 eV for Hg on Te (2+), 1.34 eV for the Te vacancy (2+), 1.36 eV for interstitial Be (2+), 1.37 eV for Te on Be (2+), 1.65 eV for interstitial Hg (2+), 3.42 eV for Be on Te (4+), 1.21 eV for Te on Hg (+, spin 1/2), 1.36 eV for Te on Be (+, spin 1/2), 2.81 eV for Be on Te (2+), 1.48 eV for interstitial Hg (+, spin 1/2), 1.78 eV for Hg on Te (+, spin 1/2), 2.04 eV for the Te vacancy (+, spin 1/2) and 2.68 eV for interstitial Be (+, spin 1/2). Where a defect costs more at a greater charge, by these energies it never takes that charge with the Fermi level in the gap. Te on Hg (2+) has 4 Te at 2.92 to 3.10 Å, where Hg had 4 Te at 2.82 Å.", "n-type limit: 0.34 eV, counted from the conduction-band bottom into the gap. With the Fermi level there, the Be vacancy (2−) costs nothing. This is with chemical potentials, counted from the elements at 0 K, of 0.00 eV for Hg, −0.60 eV for Be and −0.32 eV for Te, in equilibrium with elemental Hg, solid BeTe from the Materials Project and solid HgTe from the Materials Project.", "In that growth, with the Fermi level at the conduction-band bottom, the formation energies, in the order in which the acceptors would pin it, are −0.68 eV for the Be vacancy (2−), −0.52 eV for the Hg vacancy (2−), 0.45 eV for the Te vacancy (2−), 0.37 eV for the Be vacancy (−, spin 1/2), 1.90 eV for Hg on Te (4−), 1.08 eV for Hg on Te (2−), 1.71 eV for Hg on Te (3−, spin 1/2), 1.63 eV for Be on Te (2−), 2.67 eV for interstitial Te (2−), 1.37 eV for the Te vacancy (−, spin 1/2), 1.61 eV for Hg on Te (−, spin 1/2), 2.25 eV for Be on Te (−, spin 1/2) and 2.98 eV for interstitial Te (−, spin 1/2). Where a defect costs more at a greater charge, by these energies it never takes that charge with the Fermi level in the gap. For Be on Te (4−) there is only a rough estimate from PBEsol, by which it would pin the Fermi level later. Around the Be vacancy (2−), its 4 nearest Te (at first 2.43 to 2.48 Å away) move about 0.1 Å inwards.", "Te on Hg (4+), Te on Hg (3+), Te on Be (4+), Te on Be (3+), Hg on Te (4+) and Hg on Te (3+) are left out, since each doesn't hold that charge here, and takes electrons from the valence band or from distant atoms. Whether a defect holds a charge was tested only in PBEsol or r²SCAN, so a state that is left out might be held with the Fermi level between r²SCAN's band edge and HSE06's. The p-type limit lies beyond r²SCAN's own band edge, so such a state could pin the Fermi level sooner. A hole or an electron in a wide orbital that is made of a band's own states is taken to move with that band's edge from r²SCAN to HSE06. The formation energies above include that change, which is 0.44 eV for interstitial Hg (2+), 0.19 eV for interstitial Be (+, spin 1/2) and 0.22 eV for the Be vacancy (−, spin 1/2)."]}, "run_times": {"this_property": ["Our DFT code, r²SCAN single point, 2 runs (12 atoms): 13 s (36 k-points) and 36 s (120 k-points) on 4 vCPUs (AMD EPYC).", "Our DFT code, r²SCAN single point with band energies (12 atoms, 72 k-points, bands at 76 k-points): 22 s on 16 vCPUs (Intel Xeon).", "Our DFT code, r²SCAN single point with band energies, 2 runs (12 atoms, bands at 4 k-points): 16 s (64 k-points) and 22 s (72 k-points) on 4 vCPUs.", "Our DFT code, HSE06 single point with band energies (12 atoms, 48 k-points, bands at 1 k-point): 4.3 min on 16 vCPUs (AMD EPYC).", "Our DFT code, r²SCAN DFPT Γ-point phonons, permittivity and Born charges with their ground state (12 atoms, 72 k-points, further k-points of its own for the field's response): 1.9 min on 16 vCPUs (AMD EPYC).", "pydefect, finite-size charge corrections, 90 runs: 2 to 4 s each on 4 vCPUs (AMD EPYC), summing to 4.4 min.", "Its runs, timed or not, include those on the perfect crystal, and any on an element, but not those behind its hull of competing phases."]}}